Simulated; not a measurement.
{"formula": "Bi12TiO20", "space_group": "I23", "property": "an insulator's quasiparticle gap, with spin–orbit coupling", "method": {"name": "G₀W₀ with spin–orbit coupling, starting from the crystal as relaxed in r²SCAN", "program": "dft", "run_in": "G₀W₀ with spin–orbit coupling", "as_run": ["G₀W₀ from r²SCAN, by the DFT code, on the structure that r²SCAN relaxed in the DFT code, with the screening's full dependence on frequency and without phonons. Each band edge is then moved as spin–orbit coupling moves it in r²SCAN."], "by_quantity": ["band gap, least direct gap: G₀W₀ from r²SCAN, plus r²SCAN's shift by spin–orbit coupling"], "in_general": "One step of many-body perturbation theory corrects the band edges, usually r²SCAN's. With elements beyond Ni, each then moves as spin–orbit coupling moves it in r²SCAN. Excitons and phonons are left out. On 23 heavy-atom crystals it missed measured gaps by 0.2 eV on average and 0.9 at worst, mostly too wide. Beyond those, CsF's was 0.8 too narrow. Copper's filled d levels make gaps about 1 eV too narrow, probably partly because our basis is incomplete. The DFT code calculates the quasiparticle levels, and r²SCAN's with and without the coupling. Our own scripts extrapolate the first in plane waves and k-points, interpolate them onto the crystal's denser bands, and add the coupling's effect.", "caveats": ["No parameter was fitted to measurement, but r²SCAN is G₀W₀'s usual start here because it came nearest to measured gaps in tests, which may have included this crystal."]}, "notes": ["G₀W₀ from r²SCAN, by the DFT code, on the structure that r²SCAN relaxed in the DFT code, with the screening's full dependence on frequency and without phonons. Each band edge is then moved as spin–orbit coupling moves it in r²SCAN."], "values": {"band_gap_by_G₀W₀_plus_r²SCAN's_shift_by_spin–orbit_coupling_in_eV": 3.41, "least_direct_gap_by_G₀W₀_plus_r²SCAN's_shift_by_spin–orbit_coupling_in_eV": 3.73, "excess_of_the_least_direct_gap_over_the_band_gap_by_G₀W₀_plus_r²SCAN's_shift_by_spin–orbit_coupling_in_eV": 0.32}, "structure": {"cell": {"a": 10.217}, "sites": [["Bi", "24f", 0.0159, 0.1769, 0.3189], ["Ti", "2a", 0, 0, 0], ["O", "8c", 0.1932, 0.1932, 0.1932], ["O", "8c", 0.3967, 0.3967, 0.3967], ["O", "24f", 0.0125, 0.3667, 0.7478]], "relaxed_in": "r²SCAN", "starting_structure": "a calculated one from the Materials Project"}, "notes_on_the_results": {"notes": ["Band gap in G₀W₀, with spin–orbit coupling: 3.41 eV, indirect, from Γ to a point near k = (0.73, 0, 0). The least direct gap is 3.73 eV, at a point near k = (0.6, 0, 0). Here k is in the reciprocal axes of the conventional cell. Without the coupling the band gap is 3.72 eV. The steps and the error that follow are of that gap.", "In r²SCAN, G₀W₀'s two edge states lie 2.86 eV apart. With bare exact exchange in place of r²SCAN's exchange and correlation they would lie 10.1 eV apart, so screening takes back 6.4 eV. The quasiparticles' weights Z are 0.76 at the top and 0.82 at the bottom.", "Convergence: 16 k-points, with the screening and the empty bands cut off at 100 eV, give an unconverged 3.28 eV. Extrapolating the mesh, from 8 and 16 points, changes that by 0.00 eV. Extrapolating the basis, by runs with harder PAW files and cutoffs of up to 260 eV on a coarser mesh, and by a remainder that is fitted to higher cutoffs in small cells, changes it by +0.44 eV. The numerical error is about ±0.10 eV, mostly from the basis."], "on_the_method": {"caveats": ["The numerical error is about ±0.10 eV, mostly from the basis."], "uncertainty_of_the_calculation": {"band gap": "0.1 eV"}}}, "run_times": {"this_calculation": ["G₀W₀@r²SCAN quasiparticle energies with their ground state, 4 runs (33 atoms): from 2.2 min (1 k-point, 1,507 bands, 105 eV screening cutoff) to 12 min (16 k-points, 1,367 bands, 100 eV screening cutoff) on 16 vCPUs, summing to 25 min.", "G₀W₀@r²SCAN quasiparticle energies with their ground state (33 atoms, 1 k-point, 1,367 bands, 100 eV screening cutoff): 2.6 min on 4 vCPUs (AMD EPYC).", "G₀W₀@r²SCAN quasiparticle energies with their ground state (33 atoms, 1 k-point, 5,280 bands, 260 eV screening cutoff): 11 min on 60 vCPUs (Intel Xeon).", "r²SCAN single point with band energies, 2 runs (33 atoms, 3×3×3 k-mesh): 26 s (bands at 1 k-point) and 32 s (bands at 3 k-points) on 4 vCPUs (AMD EPYC).", "r²SCAN+SOC single point with band energies (33 atoms, 3×3×3 k-mesh, with a search for the band edges over many further k-points): 10 min on 16 vCPUs (AMD EPYC).", "Together these used 20 vCPU-hours."]}}